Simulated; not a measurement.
{"formula": "LaCu2In2", "space_group": "I4/mmm", "property": "orbital make-up of the electronic states", "method": {"name": "r²SCAN, with Löwdin's projections of the states", "program": "our DFT code", "known_error": "In our tests on 61 crystals, our DFT code and VASP agreed within 0.05 eV on a centre and 1 point on a share nine times in ten, but another choice of orbitals often changes a share by 10 to 60% of itself, and typically moves a centre by 0.1 eV, or by 0.3 for an early metal's d and 0.7 for a metal's p."}, "notes": ["Our DFT code projects the states on free atoms' orbitals, made orthogonal by Löwdin's method, and our own script averages over energy, so counts and shares are approximate.", "A shell's centre is the mean energy of the middle 80% of its filled states, over all its element's atoms, and its marks are the means around their 10% and 90% points. Its count includes its share of the bonds, so a formally empty shell has one too.", "Energies are from the Fermi level, and states are counted down to −12 eV, or −17 for La 5d, In 5s and In 5p. A shell may have gaps between its marks, so its centre is a mean and needn't be a level. Weight in a distant band can pull a mark far out, and the centre too.", "Densities of states are of both spins, and are converged to about 5%, except beside narrow peaks and in dips. Those at the Fermi level are averaged over about 0.1 eV, so beside a steep edge they take in its tail.", "The rest of the states lies in shells that aren't named, such as most elements' outer s, or in no orbital, as between the atoms. Most metals' empty p shells aren't projected on, so their neighbours' counts and shares take in part of that weight.", "The d shell of La is wide enough to take in part of the neighbours' states, so its weight in the filled states and at the Fermi level can be too high.", "The f shell of La is empty in the free atom, so its count is mixed in from other states, and its weight in the filled states and at the Fermi level depends much on the projection.", "These states are calculated without spin–orbit coupling, which would split In 5p."], "structure": {"cell": {"a": 4.341, "c": 11.329}, "sites": [["La", "2a", 0, 0, 0], ["Cu", "4e", 0, 0, 0.3934], ["In", "4d", 0, 0.5, 0.25]], "relaxed_in": "r²SCAN", "starting_structure": "a calculated one from the Alexandria database"}, "values": {"filled_shells": {"La 5d": {"electrons_per_atom": 2.1, "centre_eV": -1.97, "lower_mark_eV": -5.4, "upper_mark_eV": -0.2}, "La 4f": {"electrons_per_atom": 0.1, "centre_eV": -1.49, "lower_mark_eV": -3.7, "upper_mark_eV": -0.2}, "Cu 3d": {"electrons_per_atom": 9.7, "centre_eV": -2.98, "lower_mark_eV": -3.5, "upper_mark_eV": -2.2}, "In 5s": {"electrons_per_atom": 1.1, "centre_eV": -5.63, "lower_mark_eV": -8.5, "upper_mark_eV": -1.6}, "In 5p": {"electrons_per_atom": 2.3, "centre_eV": -2.73, "lower_mark_eV": -6.8, "upper_mark_eV": -0.4}}, "states_at_the_fermi_level_per_eV_per_atom": 0.53, "mean_states_per_eV_per_atom_in_ranges_from_the_fermi_level": {"−1.5 to 0 eV": 0.58, "−0.3 to 0 eV": 0.55, "0 to 0.3 eV": 0.52, "0 to 1.5 eV": 0.39}, "shares_at_the_fermi_level_percent": {"In 5p": 37, "La 5d": 36, "Cu 3d": 9, "La 4f": 3, "In 5s": 3, "the rest": 12}, "states_at_the_fermi_level_per_eV_per_atom_of_its_element": {"La 5d": 0.97, "La 4f": 0.085, "Cu 3d": 0.12, "In 5s": 0.037, "In 5p": 0.49}}, "ground_state": {"method": "r²SCAN", "program": "our DFT code", "energy_above_hull_meV_per_atom": 30, "magnetic_order": "none"}, "notes_on_the_results": {"notes": ["Within 1.5 eV of the Fermi level the density of states, per eV and atom and averaged over about 0.1 eV, is highest (0.77) at −0.50 eV. Within 1.5 eV of the Fermi level it is lowest (0.22) at +1.00 eV."]}, "run_times": {"this_property": ["Our DFT code, r²SCAN single point with density of states (5 atoms, 9×9×9 k-mesh, 16×16×16 k-mesh for the density of states): 60 s on 4 vCPUs (Intel Xeon)."]}}